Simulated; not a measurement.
{"material": "amorphous La₀.₇Ta₀.₃O₁.₈ on 4H-SiC", "family": "amorphous insulators on GaN and silicon carbide", "design": {"channel": "4H-SiC", "host": "La", "guest": "Ta", "share": 0.3, "nitrogen": 0}, "what": "one cell of amorphous La₀.₇Ta₀.₃O₁.₈", "formula": "La24Ta10O61", "method": "Quenched from the melt with the learned potential PET-MAD, which also gave the vibrations, and relaxed with its cell in r²SCAN (our DFT code). The gap with vibrations is from one snapshot, so its difference from the gap at rest is noisy. A gap is at Γ. It passes over one filled level for every 20 anions, and up to as many empty ones that are spread over fewer than ten atoms. The optical permittivity is from r²SCAN in VASP.", "check_against_measurements": {"summary": "Barriers for holes were compared with 18 photoemission values from three groups, mostly of simple oxides on GaN. A change of insulator within one group's values was 0.63 eV off, against 1.03 eV for predicting no change, but among the metal oxides alone it was hardly better than predicting no change. Barriers for electrons failed the same check (1.6 eV off, no better than no change), and oxynitrides, the interface's own dipole and the other properties are unchecked.", "properties": {"barrier for holes": {"bar": "missed, with an error in a change of 0.63 eV, where 0.5 was allowed and predicting no change gives 1.03", "least_change_taken_as_resolved": "0.65 eV"}}, "failed": {"barrier for electrons": "an error in a change of 1.63 eV, against a bar of 0.50 and 1.60 for predicting no change"}}, "known_limit": "Against 12 measured cases on GaN and SiC, ten of this method's conduction edges were within about 0.8 eV, as often high as low. MgO's was about 3 eV too low, and that of an oxide of Al and Ti 1.5 eV too high. So a change in the barrier for electrons between insulators was no better than predicting none.", "caveats": ["By our own rule, a cell is partly crystallised if its cations' strongest Bragg peak is over half a perfect crystal's. Glassy ones have 0.15 to 0.4 of it, and some lie between.", "The hybrid's gaps of these glasses can miss those of real films by about 2 eV either way. Silica's is 9.9 eV against a measured 8.9 (Afanas'ev and Stesmans, 2000), and MgO's barriers on GaN are 2.3 eV for holes and 0.1 for electrons, against a measured 1.2 and 2.8 (Supardan and colleagues, 2019)."], "quench_ps": 13.8, "partly_crystallised": false, "density_g_cm3": 6.728, "optical_permittivity_zz": 4.143, "gap_ev": {"r2scan": 4.197, "hse06": 5.242, "dielectric_dependent_pbe0": 5.915, "dielectric_dependent_pbe0_with_vibrations": 5.694}, "cations": {"La": {"anions_around": 7.125, "median_bond_angstrom": 2.501}, "Ta": {"anions_around": 5.4, "median_bond_angstrom": 1.943}}, "largest_force_left_ev_angstrom": 0.029, "structure_from_learned_potential": {"lattice_angstrom": [[11.431, 0.0, 0.0], [0.0, 11.431, 0.0], [0.0, 0.0, 11.431]], "sites_fractional": [["Ta", 0.4, 0.6714, 0.7896], ["La", 0.6627, 0.6742, 0.9765], ["O", 0.2658, 0.8339, 0.4548], ["La", 0.6421, 0.4645, 0.2972], ["O", 0.7955, 0.3092, 0.3227], ["O", 0.2193, 0.3063, 0.8514], ["O", 0.3408, 0.6909, 0.6325], ["La", 0.9171, 0.5916, 0.191], ["O", 0.7803, 0.5937, 0.8086], ["Ta", 0.5886, 0.9518, 0.6684], ["O", 0.2963, 0.8447, 0.1502], ["O", 0.7998, 0.998, 0.0866], ["La", 0.9743, 0.3423, 0.3949], ["O", 0.7781, 0.0612, 0.8304], ["O", 0.7554, 0.9644, 0.3775], ["O", 0.4328, 0.4951, 0.1418], ["O", 0.8135, 0.6607, 0.5784], ["O", 0.0571, 0.6847, 0.6148], ["O", 0.3571, 0.6309, 0.3731], ["O", 0.3836, 0.1821, 0.5204], ["La", 0.6627, 0.5232, 0.647], ["O", 0.3901, 0.1288, 0.867], ["La", 0.18, 0.865, 0.6657], ["O", 0.4871, 0.8372, 0.3523], ["La", 0.8877, 0.783, 0.7402], ["O", 0.6186, 0.1539, 0.2716], ["Ta", 0.4404, 0.3391, 0.5181], ["O", 0.0771, 0.5642, 0.3828], ["O", 0.0986, 0.2662, 0.6254], ["O", 0.7345, 0.365, 0.7747], ["La", 0.1701, 0.7193, 0.9904], ["Ta", 0.4143, 0.7445, 0.4782], ["Ta", 0.2096, 0.1907, 0.5322], ["La", 0.0712, 0.3259, 0.0244], ["O", 0.6123, 0.3763, 0.4878], ["O", 0.1616, 0.0453, 0.4839], ["O", 0.2298, 0.6157, 0.1717], ["La", 0.614, 0.9657, 0.2265], ["O", 0.4952, 0.3659, 0.6738], ["O", 0.5854, 0.8609, 0.0467], ["O", 0.7204, 0.8767, 0.6191], ["La", 0.4729, 0.2577, 0.1433], ["La", 0.7862, 0.2167, 0.1366], ["La", 0.2506, 0.452, 0.2887], ["O", 0.8137, 0.5387, 0.0239], ["O", 0.2916, 0.4039, 0.541], ["O", 0.8969, 0.1634, 0.5041], ["La", 0.7231, 0.756, 0.416], ["O", 0.5601, 0.6578, 0.5064], ["O", 0.4375, 0.3593, 0.3464], ["O", 0.2135, 0.0358, 0.9814], ["O", 0.0249, 0.422, 0.2001], ["O", 0.4598, 0.3636, 0.944], ["Ta", 0.8374, 0.4468, 0.8806], ["La", 0.5638, 0.2355, 0.8192], ["O", 0.5654, 0.9427, 0.8298], ["O", 0.067, 0.8062, 0.834], ["O", 0.0957, 0.9547, 0.2663], ["O", 0.9439, 0.7649, 0.399], ["O", 0.3413, 0.5202, 0.8007], ["O", 0.0492, 0.1438, 0.8764], ["La", 0.9348, 0.1369, 0.7114], ["Ta", 0.2218, 0.143, 0.8487], ["La", 0.1437, 0.7463, 0.3], ["La", 0.9602, 0.9778, 0.4266], ["O", 0.4092, 0.6432, 0.9721], ["O", 0.6599, 0.6678, 0.2174], ["O", 0.3176, 0.81, 0.8372], ["O", 0.9912, 0.1668, 0.141], ["O", 0.2189, 0.0783, 0.698], ["O", 0.8604, 0.3118, 0.9752], ["O", 0.6032, 0.1107, 0.6353], ["O", 0.464, 0.8873, 0.5893], ["O", 0.1751, 0.2567, 0.3864], ["La", 0.4052, 0.9602, 0.9868], ["La", 0.0237, 0.9904, 0.0719], ["La", 0.2907, 0.9928, 0.308], ["Ta", 0.7059, 0.976, 0.9503], ["O", 0.6061, 0.1079, 0.0059], ["O", 0.2725, 0.35, 0.0972], ["O", 0.9907, 0.4444, 0.8331], ["O", 0.9826, 0.9502, 0.6365], ["O", 0.0205, 0.7556, 0.1228], ["O", 0.5605, 0.6676, 0.7779], ["La", 0.7013, 0.1772, 0.4513], ["La", 0.156, 0.4572, 0.7122], ["O", 0.1834, 0.5186, 0.9547], ["La", 0.4347, 0.6957, 0.1836], ["O", 0.8322, 0.5526, 0.375], ["Ta", 0.3456, 0.4704, 0.9943], ["Ta", 0.9603, 0.6107, 0.5012], ["O", 0.7757, 0.8258, 0.9102], ["O", 0.4221, 0.0563, 0.1745], ["O", 0.6426, 0.3592, 0.1343], ["O", 0.9661, 0.4604, 0.5687]]}, "structure_after_r2scan": {"lattice_angstrom": [[11.529, -0.004, 0.037], [-0.004, 11.571, 0.15], [0.037, 0.15, 11.324]], "sites_fractional": [["Ta", 0.3965, 0.674, 0.7917], ["La", 0.6645, 0.6736, 0.9796], ["O", 0.2741, 0.84, 0.4443], ["La", 0.6463, 0.4628, 0.2917], ["O", 0.7992, 0.3124, 0.3205], ["O", 0.2103, 0.3015, 0.8506], ["O", 0.3417, 0.7006, 0.632], ["La", 0.9259, 0.5895, 0.1912], ["O", 0.7771, 0.5958, 0.8121], ["Ta", 0.5937, 0.9525, 0.6643], ["O", 0.2985, 0.8459, 0.1464], ["O", 0.7969, 0.0004, 0.0836], ["La", 0.9787, 0.3387, 0.3978], ["O", 0.7834, 0.0528, 0.8234], ["O", 0.7559, 0.9589, 0.3732], ["O", 0.4329, 0.4951, 0.1454], ["O", 0.8142, 0.657, 0.5791], ["O", 0.058, 0.6752, 0.6175], ["O", 0.3599, 0.6369, 0.3737], ["O", 0.3764, 0.1941, 0.5426], ["La", 0.6576, 0.5256, 0.6518], ["O", 0.3843, 0.1237, 0.8507], ["La", 0.1788, 0.8612, 0.6625], ["O", 0.5012, 0.8319, 0.3482], ["La", 0.8866, 0.7779, 0.7405], ["O", 0.6193, 0.1562, 0.2746], ["Ta", 0.4384, 0.3477, 0.521], ["O", 0.0773, 0.5638, 0.3827], ["O", 0.1, 0.2682, 0.617], ["O", 0.7273, 0.3706, 0.7877], ["La", 0.1702, 0.7153, 0.9888], ["Ta", 0.4185, 0.7491, 0.4765], ["Ta", 0.2084, 0.1812, 0.5334], ["La", 0.074, 0.3235, 0.0312], ["O", 0.6119, 0.3799, 0.4894], ["O", 0.1611, 0.0392, 0.482], ["O", 0.2306, 0.6172, 0.1737], ["La", 0.6128, 0.9699, 0.2262], ["O", 0.4935, 0.3761, 0.6771], ["O", 0.584, 0.8617, 0.0484], ["O", 0.7242, 0.8756, 0.6189], ["La", 0.4719, 0.2595, 0.1469], ["La", 0.7866, 0.216, 0.1358], ["La", 0.2557, 0.4549, 0.2953], ["O", 0.8163, 0.5383, 0.0284], ["O", 0.3003, 0.4289, 0.531], ["O", 0.897, 0.1588, 0.5017], ["La", 0.7229, 0.7524, 0.4129], ["O", 0.5609, 0.6585, 0.5091], ["O", 0.4404, 0.3517, 0.3468], ["O", 0.2172, 0.0498, 0.9987], ["O", 0.028, 0.4192, 0.2037], ["O", 0.4507, 0.3626, 0.9441], ["Ta", 0.8377, 0.4495, 0.8841], ["La", 0.5569, 0.2376, 0.8168], ["O", 0.5685, 0.9378, 0.8272], ["O", 0.0668, 0.8086, 0.8321], ["O", 0.0914, 0.9524, 0.2609], ["O", 0.947, 0.7637, 0.4005], ["O", 0.3295, 0.5276, 0.8021], ["O", 0.045, 0.1338, 0.8854], ["La", 0.9475, 0.1197, 0.7081], ["Ta", 0.2169, 0.1412, 0.8529], ["La", 0.1471, 0.7459, 0.3017], ["La", 0.9554, 0.9744, 0.4201], ["O", 0.4028, 0.642, 0.9735], ["O", 0.6583, 0.6608, 0.2113], ["O", 0.3169, 0.8131, 0.8382], ["O", 0.9871, 0.1625, 0.1486], ["O", 0.1956, 0.0743, 0.7029], ["O", 0.8696, 0.3159, 0.9803], ["O", 0.6067, 0.112, 0.6336], ["O", 0.4719, 0.8901, 0.5828], ["O", 0.1827, 0.2531, 0.3855], ["La", 0.4063, 0.9613, 0.9838], ["La", 0.0183, 0.9919, 0.0672], ["La", 0.2794, 0.9993, 0.2937], ["Ta", 0.7056, 0.9743, 0.9462], ["O", 0.6048, 0.106, 0.9957], ["O", 0.2742, 0.349, 0.1068], ["O", 0.989, 0.4557, 0.8313], ["O", 0.9818, 0.9391, 0.6299], ["O", 0.0256, 0.7568, 0.1211], ["O", 0.556, 0.6647, 0.7821], ["La", 0.7018, 0.1835, 0.4523], ["La", 0.1514, 0.457, 0.7059], ["O", 0.1811, 0.5123, 0.9659], ["La", 0.4366, 0.6966, 0.183], ["O", 0.834, 0.5566, 0.3731], ["Ta", 0.3432, 0.4713, 0.9991], ["Ta", 0.9596, 0.6089, 0.5017], ["O", 0.7781, 0.8247, 0.9153], ["O", 0.4251, 0.0581, 0.1714], ["O", 0.6427, 0.3577, 0.1286], ["O", 0.9656, 0.4572, 0.5673]]}, "run_times": ["r²SCAN and HSE06 on the channel's crystal in our DFT code (8 atoms): 8 s on 16 vCPUs (Intel Xeon).", "melt, quench and vibrations of the glass with PET-MAD, 6 runs (95 atoms): 2,157 to 3,503 s each on 4 vCPUs (AMD EPYC).", "r²SCAN relaxation of the glass in our DFT code, 6 runs (95 atoms): 153 to 1,189 s each on 16 vCPUs (AMD EPYC, Intel Xeon).", "levels of the glass in our DFT code, once with HSE06 and twice with dielectric-dependent PBE0, 6 runs (95 atoms): 379 to 467 s each on 16 vCPUs (AMD EPYC, Intel Xeon).", "melt and quench of the insulator on the channel with PET-MAD, 10 runs (264 atoms): 1,198 to 1,435 s each on 16 vCPUs (AMD EPYC).", "r²SCAN relaxation of the stack in our DFT code, 10 runs (360 atoms): 215 to 1,100 s each on 16 vCPUs (AMD EPYC, Intel Xeon)."]}